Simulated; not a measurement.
{"formula": "TiMoZn4", "space_group": "F-43m", "property": "optical response and colour of a metal", "method": {"name": "r²SCAN", "program": "dft", "known_error": "In our tests on 21 metals, its reflectance near 633 nm missed the measured one by 4 percentage points in the median, but by 19 to 28 in copper, TiN and AuAl₂, and in an earlier test by 38 in VN."}, "notes": ["The spectrum is that of independent particles, without local fields or spin–orbit coupling. The free electrons' damping isn't calculated, but taken as 0.1 eV. The transitions between bands are smeared by 0.1 eV, and their lifetimes, which would smooth peaks and dips, are left out.", "A reflectance is a flat surface's at normal incidence, and the colour is that of its mirror reflection in daylight. They and ε are means over polarisations. The film is free-standing and has that mean ε, and the sunlight is AM1.5G. The sphere is far smaller than the wavelength, and a value for a range is a mean over photon energy.", "The lowest plasmon is taken as the first energy at which ε₁ rises through zero with an ε₂ under 2, or under 5 if that zero is sharp. The strongest peak of energy loss can lie far higher. Over 8 eV ε₁ often grazes zero, so the plasmon can be many eV wide, and another zero could have counted. Its energy hasn't been tested against measurement."], "values": {"unscreened_plasma_energy_of_free_electrons_eV": 2.64, "lowest_plasmon_eV": 15.91, "interband_onset_eV": null, "reflectance_percent": {"450 nm": 56, "550 nm": 56, "633 nm": 57, "650 nm": 58}, "permittivity_at_633_nm": {"ε1": 2.0, "ε2": 26}, "interband_ε2": {"0.5 eV": 67, "0.75 eV": 44, "1 eV": 44, "1.25 eV": 28, "1.5 eV": 26, "2 eV": 25, "3 eV": 16, "5 eV": 9.2}, "colour_CIELAB": {"L*": 80, "a*": 1, "b*": 0, "C*": 1}, "sunlight_absorbed_by_an_opaque_piece_percent": 43, "daylight_through_a_10_nm_film_percent": 18, "absorption_of_a_small_sphere_in_water_um2_per_um3": {"400 to 700 nm": 12, "700 to 1350 nm": 4.3}, "mean_interband_ε2_from_800_to_2500_nm": 38}, "structure": {"cell": {"a": 6.958}, "sites": [["Ti", "4a", 0, 0, 0], ["Mo", "4c", 0.25, 0.25, 0.25], ["Zn", "16e", 0.6247, 0.6247, 0.6247]], "relaxed_in": "r²SCAN", "starting_structure": "a calculated one from the Alexandria database"}, "ground_state": {"method": "r²SCAN", "program": "dft", "energy_above_hull_meV_per_atom": 30, "magnetic_order": "none"}, "notes_on_the_results": {"notes": ["The mean ε₁ first rises through zero at 0.23 eV, but with an ε₂ of 73 that is too damped to count as a plasmon. The lowest zero that is sharp, or has little loss, is the plasmon at 15.91 eV.", "Up to 8 eV, the mean ε₂ of the transitions between bands has local peaks of 78 at 0.4 eV and 19 at 6.1 eV. It is already over 1 at 0.3 eV, the lowest energy that is looked at, so no onset is given. A clear window, in which it stays under 1 just above the plasmon, is looked for only where the plasmon lies under 5 eV.", "Between 0.5 and 5 eV, a small sphere of it in water absorbs with its most prominent peak at 3.89 eV, where its cross-section for each volume is 58 μm² per μm³ and ε is −2.0 + 6.8i. The sphere's plasmon needs ε₁ near −3.5 and a small ε₂."]}, "run_times": {"this_property": ["r²SCAN single point with independent-particle optics (6 atoms, 9×9×9 k-mesh, 75 bands, k·p interpolation between the k-points): 17 s on 4 vCPUs (AMD EPYC)."]}}